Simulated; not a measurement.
{"formula": "BaPd2SnBi", "space_group": "P2_1/m", "property": "surface energy and work function", "of": {"face": "(0 0 1)", "termination": "half a plane of Bi, with Pd at 1.47 Å beneath it as cut"}, "method": {"name": "r²SCAN+rVV10 on a slab", "program": "dft", "known_error": "In our r²SCAN tests, work functions were 0.2 eV too low on average and up to 0.7 (37 faces of 16 crystals), and five elements' mean surface energies within 21% of measurement; compounds' are untested."}, "notes": ["The surface stress is rough: in our test on one face of a metal, it went from 0.8 to 1.9 N/m with the mesh and the thickness.", "The cut leaves half of one plane on each side, and a face that ends in a whole plane can have very different values.", "The cut breaks 16.8 Ba–Bi (3.61 to 3.69 Å) and 16.8 Pd–Bi (2.83 to 2.88 Å) bonds per nm², for the two new faces together.", "The slab is bare and stoichiometric. A learned potential (PET-OMat) chose its cut and starting positions, from which r²SCAN+rVV10 relaxed it. A reconstruction may have been missed, and no other thickness was tried.", "The values leave out spin–orbit coupling."], "values": {"surface_energy_J_per_m2": 1.04, "work_function_eV": 4.36, "tensile_surface_stress_averaged_over_directions_N_per_m": 1.3, "outer_atoms_move_out_from_slab_middle_A": {"Bi": {"least": 0.03, "greatest": 0.32}}}, "structure": {"cell": {"a": 4.945, "b": 4.829, "c": 10.521, "beta": 92.65}, "sites": [["Ba", "2e", 0.2349, 0.25, 0.2438], ["Pd", "2e", 0.2651, 0.25, 0.6399], ["Pd", "2e", 0.8138, 0.25, 0.0019], ["Sn", "2e", 0.2989, 0.25, 0.8972], ["Bi", "2e", 0.7525, 0.25, 0.5005]], "relaxed_in": "r²SCAN+rVV10", "starting_structure": "a calculated one from the Open Quantum Materials Database", "slab": {"atoms": 20, "thickness_A": 10.5, "surface_cell": {"a": 4.83, "b": 9.89, "gamma": 90.0}}}, "ground_state": {"method": "r²SCAN+rVV10", "program": "dft", "energy_above_hull_meV_per_atom": 33, "magnetic_order": "none"}, "notes_on_the_results": {"notes": ["Another cut of this face gives 1.04 J/m², as the mean of its two sides.", "Another cut of this face gives 0.99 J/m², as the mean of its two sides."]}, "run_times": {"this_property": ["The learned potential PET-OMat, first guess at the structure, which DFT may not use (10 atoms): 27 s on 4 vCPUs (AMD EPYC).", "The learned potential PET-OMat, screening and relaxations of candidate slabs, 3 runs (at most 112 atoms): from 35 s (1 face) to 5.1 min (15 faces) on 16 vCPUs, summing to 6.4 min.", "r²SCAN+rVV10 relaxation in a fixed cell, 6 runs (cell with vacuum): from 17 s (10 atoms, 64 k-points, 4 steps) to 73 s (30 atoms, 32 k-points, 6 steps) on 16 vCPUs, summing to 4.5 min.", "r²SCAN+rVV10 single point, 11 runs: from 17 s (10 atoms, 924 k-points) to 2.1 min (20 atoms, 504 k-points) on 16 vCPUs, summing to 8.3 min.", "Together these used 5.1 vCPU-hours.", "These runs were for 6 cuts of its faces together."]}}